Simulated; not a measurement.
{"formula": "K2NaScF6", "space_group": "I4/m", "property": "Bader charges", "method": {"name": "r²SCAN, with Bader's analysis of the density", "program": "our DFT code", "known_error": "In our tests on over 100 crystals, our DFT code's and VASP's mean charges of an element differed by 0.01 e in the median, and by about 0.3 e at most, in perchlorates, where our DFT code's match a calculation with all the electrons."}, "notes": ["A Bader charge is not an oxidation state: in a salt it's usually smaller, and in an alloy it also counts how the atoms share the space.", "Our own script averages the atoms' charges, and gives any maximum of the density on a bond between two like atoms of a non-metal or metalloid to those atoms.", "The remaining notes are on the crystal's structure and ground state.", "The gap of a halide in r²SCAN is typically 25 to 35% too narrow, by our tests."], "structure": {"cell": {"a": 5.918, "c": 8.524}, "sites": [["K", "4d", 0, 0.5, 0.25], ["Na", "2a", 0, 0, 0], ["Sc", "2b", 0, 0, 0.5], ["F", "4e", 0, 0, 0.2636], ["F", "8h", 0.2197, 0.3081, 0]], "relaxed_in": "r²SCAN", "starting_structure": "a calculated one from the Open Quantum Materials Database"}, "values": {"mean_charges_e": {"K": 0.9, "Na": 0.9, "Sc": 2.22, "F": -0.82}, "mean_basin_volumes_Å3": {"K": 19.2, "Na": 7.6, "Sc": 8.0, "F": 15.9}}, "ground_state": {"method": "r²SCAN", "program": "our DFT code", "energy_above_hull_meV_per_atom": 0, "magnetic_order": "none"}, "run_times": {"this_property": ["Our DFT code, r²SCAN single point with Bader charges (10 atoms, 245 k-points): 16 s on 4 vCPUs (Intel Xeon)."]}}